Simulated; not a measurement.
{"formula": "BaFe2O4", "space_group": "P6_322", "property": "electronic permittivity and Born charges", "method": {"name": "HSE06 perturbation theory, with the ions held, on the structure from r²SCAN+U (U = 2.5 eV on Fe), in its magnetic order", "program": "dft", "known_error": "In our tests of HSE06 on 15 magnetic insulators, beside four in which it gave no value or didn't finish, the electronic permittivity was typically 6% from the measured one, and no crystal's mean error was much over 10%, except in two compounds of Eu, whose values were 20 and 51% too high."}, "notes": ["The indices and the reflectance, at normal incidence, hold well below the gap and above the vibrations, and the polarisability is by Clausius and Mossotti's relation. A single permittivity is a mean over directions, and the single index and the reflectance follow from the mean electronic permittivity. The principal indices are listed lowest first, and the birefringence is their spread.", "Tensors have x along a and y in the plane of a and b, and a Born tensor is that of the atom at its site's listed position, with a row for each direction of the field. An element's sites are numbered in the structure's order.", "The remaining notes are on the crystal's structure and ground state.", "In our tests on oxides, the gap in r²SCAN with a U missed measured ones by 0.5 eV on average, and was about as often too wide as too narrow.", "r²SCAN+U can choose the wrong magnetic order, or give one to a crystal that really has none."], "caution": "Some of these results are doubtful; see the notes after them.", "structure": {"cell": {"a": 5.399, "c": 9.04}, "sites": [["Ba", "2b", 0, 0, 0.25], ["Fe", "4f", "1/3", "2/3", 0.0469], ["O", "2c", "1/3", "2/3", 0.25], ["O", "6g", 0.328, 0, 0]], "relaxed_in": "r²SCAN+U (U = 2.5 eV on Fe)", "starting_structure": "a calculated one from the Materials Project"}, "values": {"electronic_permittivity": 3.87, "refractive_index": 1.97, "principal_refractive_indices": [1.955, 1.955, 1.991], "birefringence": 0.036, "reflectance_below_the_gap": 0.106, "electronic_polarisability_Å3_per_formula_unit": 13.3, "electronic_permittivity_tensor": [[3.82, 0, 0], [0, 3.82, 0], [0, 0, 3.97]], "born_charges_e": [{"site": "Ba", "mean": 2.71, "tensor": [[2.51, 0, 0], [0, 2.51, 0], [0, 0, 3.11]]}, {"site": "Fe", "mean": 2.88, "tensor": [[2.97, 0.37, 0], [-0.37, 2.97, 0], [0, 0, 2.69]]}, {"site": "O1", "mean": -2.1, "tensor": [[-1.27, 0, 0], [0, -1.27, 0], [0, 0, -3.77]]}, {"site": "O2", "mean": -2.12, "tensor": [[-1.75, 0, 0], [0, -3.05, 0.57], [0, 0.87, -1.57]]}]}, "ground_state": {"method": "r²SCAN+U", "program": "dft", "energy_above_hull_meV_per_atom": 31, "magnetic_order": "antiferromagnetic"}, "notes_on_the_results": {"notes": ["The structure's stability wasn't tested in HSE06. In r²SCAN+U a vibration at Γ is imaginary, at 57i cm⁻¹.", "The remaining notes are on the crystal's structure and ground state.", "The crystal lies 31 meV per atom above another structure of this formula, one from the Materials Project in space group Cmc2_1."]}, "run_times": {"this_property": ["HSE06 single point (14 atoms, 18 k-points, spin-polarised): 18 s on 16 vCPUs (AMD EPYC).", "HSE06 DFPT permittivity and Born charges with their ground state (14 atoms, 18 k-points, further k-points of its own for the field's response, spin-polarised): 2.1 min on 16 vCPUs (AMD EPYC).", "Together these used 39 vCPU-minutes."]}}